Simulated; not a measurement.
{"fragment": "CH3CH2C", "formula": "C3H5", "face": "Ru(10-15)", "about": "Part of a network of reactions for the thermal atomic layer deposition of Ru on itself. The slab was cut from the crystal at rev-vdW-DF2's lattice (a = 2.711, c = 4.276 Å), and is 7.2 Å thick, with its lowest 50% of atoms held. It has narrow (0001) terraces, between steps of both close-packed sorts. In rev-vdW-DF2's tests of this slab with Cl, CO and an adatom, a finer k-mesh than the energies' moved an energy of adsorption by up to 0.01 eV (0.6%), a wider cell (where the site was the same) by 0.01 eV (0.6%), and more held layers by 0.13 eV (7.0%), where the percentages are of those energies' mean size.", "method": "Plane-wave PAW DFT. rev-vdW-DF2 made the structures and vibrations, from starts that learned potentials proposed, and r²SCAN+rVV10, optB88-vdW and RPBE are single points on those structures. optB88-vdW is close kin to rev-vdW-DF2, so their agreement shows little, and RPBE has no dispersion, so it binds large fragments too weakly. A star marks what is adsorbed. Each fragment is alone in its cell on a clean face, where a film that grows is crowded and rough. Energies are electronic, with no zero-point energy unless they say so. The slab is Ru80, with its lowest 40 atoms held, in a cell of 1.35 nm² by 25 Å, with a dipole correction. Its k-mesh is 2×2 shifted for structures and 3×3 for energies, which are extrapolated from a Gaussian smearing of 0.2 eV. Each energy had a search for lower electronic states. rev-vdW-DF2's also tested for a magnet, and the other methods have spin only where it found one. Free molecules and solids were relaxed in rev-vdW-DF2 too, in cells and meshes of their own, and each method has one cutoff for them and the slab. Atoms count as bonded within 1.22 times the sum of their covalent radii plus 0.1 Å, and hollows of different stacking aren't told apart. Wavenumbers are with the slab held still, so by the reduced mass the stretch of a bond to one of its atoms is too low, by up to about half where that atom is much the lighter.", "search": "The learned potential PET-MAD relaxed 112 starts, which were made by docking it at random sites. It then tried 64 changes to the lowest. Another learned potential relaxed 144 more starts. DFT relaxed 5 of the proposed structures.", "known_errors": ["Against 9 binding energies of H, O and small molecules on Ru, Rh and Ir, derived from measurements, the mean absolute error was 0.33 eV (29% of the mean size) in rev-vdW-DF2, 0.49 (43%) in r²SCAN+rVV10, 0.33 (29%) in optB88-vdW and 0.29 (25%) in RPBE. In rev-vdW-DF2, all of them were too strong. RPBE's error is mostly that of NH₃ and two alkanes, which it binds too weakly or not at all. In rev-vdW-DF2, 7 differences between them of over 0.2 eV (0.61 on average) were 25% off, and 100% had the right sign. So rev-vdW-DF2 missed our pass mark (0.2 eV and 25%, with differences under 50% off and 85% right in sign). Trends between faces are barely tested. No measured case had a halogen, a precursor or a large ligand, or was on Mo or a compound.", "A random 75 early fragments were searched again, about three times as hard and from another seed. In rev-vdW-DF2 that found a state over 0.1 eV lower (3% of a mean formation energy) in 6 of them, by at most 0.8 eV. The larger ones among them had had about 50 to 65 starts on PET-MAD, where later ones have 112."], "formation_energy_eV": {"reaction": "3 CH4(g) → CH3CH2C* + 3.5 H2(g)", "rev-vdW-DF2": 1.44, "r²SCAN+rVV10": 1.56, "optB88-vdW": 1.53, "RPBE": 2.62, "range": "1.18 eV, 66% of their mean size (0.12 eV without RPBE)", "signs": "agree"}, "in_rev-vdW-DF2": {"bonded": "C to 4 Ru", "bonds_to_the_slab_Å": {"C1–Ru(s)": [2.15, 2.15, 2.18, 2.18]}, "own_bonds_Å": {"C1–C2": 1.52, "C2–H3": 1.11, "C2–H4": 1.12, "C2–C5": 1.53, "C5–H6": 1.1, "C5–H7": 1.1, "C5–H8": 1.1}, "bader_charge_e": -0.54, "bader_charges_e": {"C1": -0.58, "C2": 0.04, "H3": 0.01, "H4": -0.02, "C5": 0.01, "H6": 0.0, "H7": -0.02, "H8": 0.01}, "work_function_eV": {"clean": 4.87, "with_it": 4.65}, "d_band_centre_of_the_bonded_atoms_when_clean_eV": -1.42, "largest_move_of_a_slab_atom_Å": 0.05, "wavenumbers_cm-1": "51 86 118 205 239 321 358 493 727 885 1005 1024 1032 1200 1249 1345 1369 1427 1429 2668 2890 2907 2973 3002", "poses_and_their_eV_above_it_on_the_structures_mesh": [["C to 4 Ru", 0.0], ["C to 3 Ru", 0.08], ["C to 3 Ru", 0.11]], "structure_Å": "C1 0.00 0.00 0.16; C2 -0.70 -0.10 1.51; H3 -0.29 -0.97 2.07; H4 -1.78 -0.37 1.36; C5 -0.61 1.17 2.36; H6 -1.10 1.02 3.34; H7 0.44 1.45 2.55; H8 -1.10 2.01 1.85; Ru(s) -0.43 -1.40 -1.45; Ru(s) -0.72 1.28 -1.45; Ru(s) 1.79 -1.15 -0.14; Ru(s) 1.51 1.50 -0.14"}, "run_times": ["a search for a fragment's poses with the learned potential PET-MAD (88 atoms): 422 s on 16 vCPUs (AMD EPYC).", "relaxations with a learned potential, and not DFT (88 atoms): 24 s on one shared H100.", "rev-vdW-DF2 relaxation of a slab, 6 runs (80 to 88 atoms): 45 to 1,173 s each on 16 vCPUs (AMD EPYC, Intel Xeon).", "rev-vdW-DF2 single point on a slab, with a search for lower electronic states, 4 runs (80 to 88 atoms): 31 to 648 s each on 16 vCPUs (AMD EPYC, Intel Xeon).", "r²SCAN+rVV10 single point on a slab, with a search for lower electronic states, 2 runs (80 to 88 atoms): 170 to 811 s each on 16 vCPUs (AMD EPYC, Intel Xeon).", "optB88-vdW single point on a slab, with a search for lower electronic states, 2 runs (80 to 88 atoms): 45 to 113 s each on 16 vCPUs (AMD EPYC, Intel Xeon).", "RPBE single point on a slab, with a search for lower electronic states, 2 runs (80 to 88 atoms): 39 to 69 s each on 16 vCPUs (AMD EPYC).", "rev-vdW-DF2 force constants of an adsorbate by finite differences in the DFT code, 2 runs (88 atoms): 803 to 1,591 s each on 16 vCPUs (Intel Xeon)."]}